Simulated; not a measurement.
{"formula": "Y2Ti2O7", "space_group": "Fd-3m", "property": "the elastic constants, and the bulk, shear and Young's moduli, in HSE06+D3", "method": {"name": "small strains in HSE06, starting from the crystal as relaxed in HSE06+D3", "program": "dft", "run_in": "HSE06+D3", "as_run": ["The DFT code strained the relaxed crystal in HSE06+D3. Its stresses are corrected for a coarse k-mesh by runs of r²SCAN+rVV10."], "in_general": "The crystal is relaxed in HSE06, with D3 dispersion if its ground state is in HSE06+D3 or has layers, chains or molecules, and strained slightly along each independent direction, in its magnetic order. Each cell's atoms are relaxed on a coarse k-mesh, and r²SCAN's change of stress on a fine one corrects for that, except in magnetic, correlated or nearly gapless insulators. The moduli are Hill's means at 0 K. The DFT code relaxes the crystal and each strained cell's atoms, and gives the stresses. Our own scripts combine them and fit the constants."}, "notes": ["The DFT code strained the relaxed crystal in HSE06+D3. Its stresses are corrected for a coarse k-mesh by runs of r²SCAN+rVV10."], "structure": {"origin_choice": 2, "cell": {"a": 9.993}, "sites": [["Y", "16c", 0, 0, 0], ["Ti", "16d", 0.5, 0.5, 0.5], ["O", "8a", 0.125, 0.125, 0.125], ["O", "48f", 0.4201, 0.125, 0.125]], "relaxed_in": "HSE06+D3", "starting_structure": "a measured one from the Crystallography Open Database"}, "values": {"bulk_modulus_in_HSE06+D3_in_GPa": 216, "shear_modulus_in_HSE06+D3_in_GPa": 119, "Young's_modulus_in_HSE06+D3_in_GPa": 301}, "notes_on_the_results": {"notes": ["Elastic constants in GPa (atoms relaxed under strains of about 1%): C₁₁ = 385, C₁₂ = 132, C₄₄ = 114.", "A polycrystal, by Hill's mean: bulk modulus 216 GPa, shear modulus 119 GPa, Young's modulus 301 GPa, Poisson's ratio 0.27.", "Held at the hybrid's lattice and not its own, and with its atoms relaxed, r²SCAN+rVV10 gives a bulk modulus of 229 GPa and a shear modulus of 118 GPa."]}, "run_times": {"this_calculation": ["r²SCAN+rVV10 relaxation in a fixed cell for the elastic constants, 3 runs (22 atoms, 4×4×4 k-mesh): from 29 s (3 steps) to 45 s (5 steps) on 16 vCPUs (AMD EPYC), summing to 1.8 min.", "HSE06+D3 relaxation in a fixed cell for the elastic constants, 2 runs (22 atoms, 16 k-points, 4 steps): 55 to 63 s each on 16 vCPUs (AMD EPYC).", "r²SCAN+rVV10 single point for the elastic constants, 4 runs (22 atoms): from 14 s (16 k-points) to 19 s (4×4×4 k-mesh) on 4 vCPUs (AMD EPYC), summing to 66 s.", "Together these used 64 vCPU-minutes."]}}